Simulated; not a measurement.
{"step": "CH2CH* → CH2C* + H*", "face": "Rh(100)", "about": "Part of a network of reactions for the thermal atomic layer deposition of Rh on itself. The slab was cut from the crystal at rev-vdW-DF2's lattice (a = 3.811 Å), and is 7.6 Å thick, with its lowest 60% of atoms held. In rev-vdW-DF2 its surface energy is 14% above that of the lowest face that was tried, (111). In rev-vdW-DF2's tests of this slab with Cl, CO and an adatom, a finer k-mesh than the energies' moved an energy of adsorption by up to 0.01 eV (0.6%), a wider cell (where the site was the same) by 0.007 eV (0.4%), and more held layers by 0.02 eV (1.1%), where the percentages are of those energies' mean size.", "method": "Plane-wave PAW DFT in our DFT code. rev-vdW-DF2 made the structures and vibrations, from starts that learned potentials proposed, and r²SCAN+rVV10, optB88-vdW and RPBE are single points on those structures. optB88-vdW is close kin to rev-vdW-DF2, so their agreement shows little, and RPBE has no dispersion, so it binds large fragments too weakly. A star marks what is adsorbed. Each fragment is alone in its cell on a clean face, where a film that grows is crowded and rough. Energies are electronic, with no zero-point energy unless they say so. The slab is Rh80, with its lowest 48 atoms held, in a cell of 1.16 nm² by 22.5 Å, with a dipole correction. Its k-mesh is 2×2 shifted for structures and 3×3 for energies, which are extrapolated from a Gaussian smearing of 0.2 eV. Each energy had a search for lower electronic states. rev-vdW-DF2's also tested for a magnet, and the other methods have spin only where it found one. Wavenumbers are with the slab held still, so by the reduced mass the stretch of a bond to one of its atoms is too low, by up to about half where that atom is much the lighter. Reactants and products are each at their lowest found, and apart, from runs that aren't among those timed here. Atoms count as bonded within 1.22 times the sum of their covalent radii plus 0.1 Å, and hollows of different stacking aren't told apart.", "search": "The learned potential PET-MAD began 18 scans and 40 guesses with the bonds half made, and refined the lowest, which it also tried at 24 other places. Another learned potential climbed from 32 copies of the lowest tops. DFT tried 3 of the lowest paths, and a lower one may exist. Moves between sites and conformers are taken to be faster than the step. One calculator jumped between all these structures, which is the likely cause of any warning on its trajectory's energy.", "known_errors": ["Against 15 barriers of small molecules on Ru, Rh, Ir and NiAl, derived from measurements (three are those of functionals that match molecular beams, one of them RPBE), the mean absolute error was 0.41 eV (46% of the mean size) in rev-vdW-DF2, 0.50 (55%) in r²SCAN+rVV10, 0.35 (39%) in optB88-vdW and 0.16 (18%) in RPBE. On average rev-vdW-DF2 put the 7 from the gas 0.56 eV (77%) too low, the 5 splittings on the surface 0.29 eV (31%) too low and the 3 recombinations 0.28 eV (22%) too high. In rev-vdW-DF2, 29 differences between them of over 0.2 eV (0.87 on average) were 58% off, and 86% had the right sign. So rev-vdW-DF2 missed our pass mark (0.2 eV and 25%, with differences under 50% off and 85% right in sign). RPBE met it. Trends between faces are barely tested. No measured case had a halogen, a precursor or a large ligand, or was on Mo or a silicide.", "A random 162 steps were searched again on PET-MAD alone, about three times as hard and from another seed. In rev-vdW-DF2 its top was over 0.1 eV lower (about 14% of a typical barrier) in 24, and that much higher in 11. Only 10 of the lower ones were converged saddles that lead to the products, and those were at most 0.5 eV lower.", "As a test of the program alone, VASP made r²SCAN+rVV10 single points on the same structures for 1099 steps of smaller fragments without spin. Its barriers differed from our DFT code's by a mean 0.004 eV (0.6% of their mean size), and by at most 0.03."], "outcome": "The top is a saddle that was converged on DFT's forces, with a negative curvature along its mode. DFT relaxations from its two sides gave the structures before and after it. Those could stop at 0.05 eV/Å, so either may be a shelf and no true minimum.", "top_above_the_reactants_eV": {"rev-vdW-DF2": 0.43, "r²SCAN+rVV10": 0.42, "optB88-vdW": 0.48, "RPBE": 0.41, "range": "0.07 eV, 16% of their mean size (0.06 eV without RPBE)"}, "reaction_energy_eV": {"rev-vdW-DF2": -0.35, "r²SCAN+rVV10": -0.42, "optB88-vdW": -0.32, "RPBE": -0.36, "range": "0.10 eV, 28% of their mean size (0.10 eV without RPBE)", "signs": "agree"}, "rates": {"about": "By transition-state theory, at kT/h over the highest in free energy of the top and the two sides, with no tunnelling, diffusion or count of equivalent paths. Where two fragments meet, a constant is per site, and is to be multiplied by both coverages. The adsorbate's atoms vibrate harmonically on a rigid slab, with imaginary modes and those under 50 cm⁻¹ raised to that, which understates the entropy of what is loosely bound.", "°C": [200, 300, 400], "forward": {"rev-vdW-DF2_zero_point_change_to_the_top_eV": -0.09, "rev-vdW-DF2_prefactor_over_the_top_at_300_°C_per_s": "1.6e+13", "log10_rate_constant_per_s": {"rev-vdW-DF2": [9.5, 10.2, 10.7], "r²SCAN+rVV10": [9.7, 10.4, 10.8], "optB88-vdW": [8.9, 9.8, 10.3], "RPBE": [9.8, 10.4, 10.9], "range": [0.9, 0.6, 0.6], "range_without_RPBE": [0.8, 0.6, 0.5]}}, "backward": {"rev-vdW-DF2_zero_point_change_to_the_top_eV": -0.02, "rev-vdW-DF2_prefactor_over_the_top_at_300_°C_per_s": "5.3e+12", "log10_rate_constant_per_s": {"rev-vdW-DF2": [4.6, 6.0, 7.0], "r²SCAN+rVV10": [4.0, 5.5, 6.6], "optB88-vdW": [4.3, 5.8, 6.9], "RPBE": [4.7, 6.1, 7.1], "range": [0.7, 0.6, 0.5], "range_without_RPBE": [0.6, 0.5, 0.4]}}}, "in_rev-vdW-DF2": {"apart": {"CH2CH*": "C to 2 Rh (×2); H to 1 Rh", "CH2C*": "C to 4 Rh; C to 1 Rh", "H*": "H to 2 Rh"}, "along_the_path": {"before": {"eV_against_the_top_on_the_structures_mesh": -0.29, "parting_C1–H2_Å": 1.1, "bonded": "C to 2 Rh (×2); H to 1 Rh"}, "top": {"eV_against_the_top_on_the_structures_mesh": 0.0, "parting_C1–H2_Å": 1.46, "bonded": "C to 4 Rh; H to 2 Rh; C to 1 Rh"}, "after": {"eV_against_the_top_on_the_structures_mesh": -0.7, "parting_C1–H2_Å": 2.95, "bonded": "C to 4 Rh; H to 2 Rh; C to 1 Rh"}}, "at_the_top": {"bonds_to_the_slab_Å": {"C1–Rh(s)": [2.06, 2.12, 2.18, 2.31], "H2–Rh(s)": [1.82, 1.83], "C3–Rh(s)": [2.18]}, "own_bonds_Å": {"C1–C3": 1.43, "C3–H4": 1.09, "C3–H5": 1.09}, "bader_charge_e": -0.35, "bader_charges_e": {"C1": -0.38, "H2": -0.0, "C3": -0.08, "H4": 0.05, "H5": 0.06}, "work_function_eV": {"clean": 5.37, "with_it": 5.1}, "d_band_centre_of_the_bonded_atoms_when_clean_eV": -1.7, "largest_move_of_a_slab_atom_Å": 0.12, "wavenumbers_cm-1": "627i 186 250 272 360 459 617 719 878 972 1183 1307 1410 2991 3072", "structure_Å": "C1 0.00 0.00 1.08; H2 -0.10 1.44 1.29; C3 -0.74 -0.66 2.10; H4 -1.47 -0.11 2.70; H5 -0.32 -1.55 2.58; Rh(s) -1.43 -1.24 0.12; Rh(s) -1.42 1.48 0.03; Rh(s) 1.30 -1.21 0.04; Rh(s) 1.28 1.47 0.10"}}, "run_times": ["a search for a fragment's poses with the learned potential PET-MAD (85 atoms): 205 s on 16 vCPUs (AMD EPYC).", "a search for a step's saddles with the learned potential PET-MAD (85 atoms): 481 s on 16 vCPUs (Intel Xeon).", "rev-vdW-DF2 search for a saddle and its ends in our DFT code, with the learned potential PET-MAD choosing the steps (85 atoms): 1,612 s on 16 vCPUs (Intel Xeon).", "rev-vdW-DF2 relaxation of a slab in our DFT code (80 atoms): 67 s on 16 vCPUs (Intel Xeon).", "rev-vdW-DF2 single point on a slab in our DFT code, with a search for lower electronic states, 3 runs (80 to 85 atoms): 26 to 923 s each on 16 vCPUs (AMD EPYC, Intel Xeon).", "r²SCAN+rVV10 single point on a slab in our DFT code, with a search for lower electronic states, 2 runs (80 to 85 atoms): 176 to 309 s each on 16 vCPUs (AMD EPYC, Intel Xeon).", "optB88-vdW single point on a slab in our DFT code, with a search for lower electronic states, 2 runs (80 to 85 atoms): 98 to 107 s each on 16 vCPUs (Intel Xeon).", "RPBE single point on a slab in our DFT code, with a search for lower electronic states, 2 runs (80 to 85 atoms): 41 to 169 s each on 16 vCPUs (Intel Xeon).", "searches for saddles and their ends with a learned potential, and not DFT (85 atoms): 16 s on one shared H100.", "rev-vdW-DF2 force constants of an adsorbate by finite differences in our DFT code (85 atoms): 844 s on 16 vCPUs (AMD EPYC)."]}